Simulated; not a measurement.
{"formula": "TlRe6Se8Cl3", "space_group": "P-1", "property": "relaxed structure and formation energy", "method": {"name": "r²SCAN", "program": "our DFT code", "known_error": "On compounds other than oxides and halides in our tests, it missed measured formation enthalpies by 0.06 eV per atom and volumes by 1.6% on average. Its competing phases and elements may have used any of our builds. Put on one zero, their energies agreed within 0.13 meV per atom in nine of ten, but about one magnetic run in fifty ended in another state."}, "notes": ["A learned potential took the relaxation's first steps, and DFT finished it. No distortion of lower symmetry was looked for, except any that an order of spins or orbitals brings, so the crystal may be unstable against one.", "The values with spin–orbit coupling rest on a further run, with no atom moved. All the others leave it out. In our tests on six compounds, our DFT code and VASP differed by 0.01 eV per atom on average in the coupling's effect on the formation energy.", "The hull is built from a list of measured and predicted phases of these elements, in the same method. Most of those were relaxed by a learned potential and then loosely by DFT, which in a few left the potential's cell as it was.", "In our tests the cohesive energies of 22 transition metals missed by 0.4 eV per atom on average, and a compound carries its elements' errors in proportion.", "Without spin–orbit coupling, which lowers free atoms of Tl, Pb, Bi and Po, the cohesive energy is too high.", "A label such as Re1 counts that element's sites, in the structure's order.", "The formation energy is relative to hcp Tl, hcp Re, trigonal Se and Cl₂ molecules.", "Our list of phases has no other structure of this formula, so none was compared.", "The gap in r²SCAN is typically 20 to 30% too narrow, by our tests."], "values": {"formation_energy_eV_per_atom": -0.681, "energy_above_hull_meV_per_atom": 0, "cohesive_energy_eV_per_atom": 4.65, "band_gap_eV": 1.7, "gap_is_direct": false, "least_direct_gap_eV": 1.73, "density_g_per_cm3": 7.88, "volume_Å3_per_atom": 24.13, "magnetic_order": "none", "formation_energy_with_spin_orbit_eV_per_atom": -0.642, "band_gap_with_spin_orbit_eV": 1.61, "least_direct_gap_with_spin_orbit_eV": 1.63, "dimensions_of_bonding": 3, "is_polar": false, "nearest_neighbours_Å": {"Re–Cl": 2.4, "Re–Se": 2.51, "Tl–Cl": 3.08}, "neighbours": {"Tl": "5 Cl at 3.08 to 3.28 Å", "Re1, Re4 and Re5": "5 Se at 2.52 to 2.64 Å and 4 Re at 2.60 to 2.64 Å", "Re2, Re3 and Re6": "1 Cl at 2.40 to 2.43 Å, 4 Se at 2.51 to 2.54 Å and 4 Re at 2.60 to 2.65 Å", "Se1, Se2, Se4, Se5 and Se8": "3 Re at 2.51 to 2.54 Å", "Se3, Se6 and Se7": "4 Re at 2.53 to 2.64 Å", "Cl1 and Cl2": "1 Re at 2.42 to 2.43 Å and 2 Tl at 3.22 to 3.28 Å", "Cl3": "1 Re at 2.40 Å and 1 Tl at 3.08 Å (Re–Cl–Tl 122°)"}, "lowest_mixture_of_other_formulas": [{"formula": "TlRe3Se4Cl2", "space_group": "P-1", "share_of_atoms": 0.556, "formation_energy_eV_per_atom": -0.735, "structure_is_from": "the Materials Project"}, {"formula": "Re3Se4Cl", "space_group": "P2_1/c", "share_of_atoms": 0.444, "formation_energy_eV_per_atom": -0.604, "structure_is_by_analogy": true}], "energy_above_that_mixture_meV_per_atom": -4}, "structure": {"cell": {"a": 9.093, "b": 9.108, "c": 11.182, "alpha": 90.56, "beta": 109.67, "gamma": 94.63}, "sites": [["Tl", "2i", 0.0461, 0.3579, 0.1427], ["Re", "2i", 0.1406, 0.0506, 0.6503], ["Re", "2i", 0.3004, 0.2581, 0.815], ["Re", "2i", 0.3026, 0.2617, 0.5817], ["Re", "2i", 0.3907, 0.992, 0.8366], ["Re", "2i", 0.3926, 0.9916, 0.6035], ["Re", "2i", 0.4426, 0.8006, 0.2318], ["Se", "2i", 0.0626, 0.3111, 0.6329], ["Se", "2i", 0.1437, 0.0474, 0.8765], ["Se", "2i", 0.1559, 0.0557, 0.4207], ["Se", "2i", 0.2316, 0.7943, 0.6747], ["Se", "2i", 0.3693, 0.0635, 0.2139], ["Se", "2i", 0.4462, 0.7872, 0.4585], ["Se", "2i", 0.4486, 0.7879, 0.0078], ["Se", "2i", 0.463, 0.455, 0.7457], ["Cl", "2i", 0.17, 0.7029, 0.1569], ["Cl", "2i", 0.2372, 0.4327, 0.9519], ["Cl", "2i", 0.2478, 0.4404, 0.4202]], "relaxed_in": "r²SCAN", "before_relaxation": {"source": "a calculated one from the Materials Project", "space_group": "P-1", "cell": {"a": 9.207, "b": 9.278, "c": 11.228, "alpha": 90.6, "beta": 110.07, "gamma": 94.2}, "sites": [["Tl", "2i", 0.0448, 0.345, 0.138], ["Re", "2i", 0.14, 0.0516, 0.6481], ["Re", "2i", 0.2991, 0.2585, 0.8143], ["Re", "2i", 0.3001, 0.2612, 0.5786], ["Re", "2i", 0.3924, 0.9939, 0.8376], ["Re", "2i", 0.3933, 0.9931, 0.6018], ["Re", "2i", 0.4433, 0.7998, 0.2319], ["Se", "2i", 0.0612, 0.3092, 0.63], ["Se", "2i", 0.1457, 0.0497, 0.8758], ["Se", "2i", 0.1549, 0.0556, 0.4182], ["Se", "2i", 0.2351, 0.7994, 0.6743], ["Se", "2i", 0.3685, 0.0593, 0.213], ["Se", "2i", 0.4484, 0.7874, 0.4598], ["Se", "2i", 0.4495, 0.7877, 0.0071], ["Se", "2i", 0.4589, 0.4522, 0.7439], ["Cl", "2i", 0.1739, 0.7018, 0.1573], ["Cl", "2i", 0.2352, 0.4324, 0.9497], ["Cl", "2i", 0.2444, 0.4384, 0.4171]]}}, "notes_on_the_results": {"notes": ["Through its 5 Cl, Tl shares a face with 1 Tl, and corners with 5 Re. Through its 4 to 5 Se and 0 to 1 Cl, each Re shares edges with 4 to 5 Re, and corners with 0 to 2 Tl and 1 to 3 Re (Re–Se–Re 129 to 131°).", "The relaxed crystal is itself among the listed phases, one from the Materials Project, and the Materials Project or the COD lists a sample in its space group.", "No moments survive from a start with parallel spins.", "The band gap is indirect, from a point near k = (−0.25, 0.25, 0.08) to a point near k = (0.29, 0.24, 0.22). The least direct gap lies at a point near k = (−0.29, 0.25, 0.08). Here k is in the reciprocal axes of the conventional cell."]}, "run_times": {"relaxation_and_ground_state": ["The learned potential PET-MAD, first guess at the structure, which DFT may not use (36 atoms): 20 s on 4 vCPUs (AMD EPYC).", "Our DFT code, r²SCAN single point, 2 runs (36 atoms, 12 k-points): 9 s and 20 s (spin-polarised) on 16 vCPUs (AMD EPYC).", "Our DFT code, r²SCAN relaxation, 2 runs (36 atoms): 24 s (12 k-points, 6 steps) and 49 s (48 k-points, 2 steps) on 16 vCPUs.", "Our DFT code, r²SCAN single point with band energies, 3 runs (36 atoms, 12 k-points): from 44 s (bands at 45 k-points) to 82 s (bands at 68 k-points) on 16 vCPUs, summing to 2.9 min.", "Our DFT code, r²SCAN+SOC single point with band energies (36 atoms, 12 k-points, bands at 16 k-points): 3.4 min on 16 vCPUs (Intel Xeon).", "Together these used 2.2 vCPU-hours."]}}